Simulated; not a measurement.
{"fragment": "CH2NC", "formula": "C2H2N", "face": "η₂-CuAl(001)", "about": "Part of a network of reactions for the thermal atomic layer deposition of CuAl on itself. The slab was cut from the crystal at rev-vdW-DF2's lattice (a = 12.064, b = 4.085, c = 6.914 Å), and is 11.3 Å thick, with its lowest 70% of atoms held and Al and Cu outermost. That cell is monoclinic, with β = 124.9°. In rev-vdW-DF2 it had the lowest surface energy of 43 endings of 6 low-index faces that aren't polar, each in its smallest cell, at chemical potentials midway between those of the film's equilibria with its two neighbouring solids. In rev-vdW-DF2's tests of this slab with Cl, CO and an adatom, a finer k-mesh than the energies' moved an energy of adsorption by up to 0.02 eV (1.6%), a wider cell (where the site was the same) by 0.01 eV (1.1%), and more held layers by 0.05 eV (3.6%), where the percentages are of those energies' mean size. The film is taken to be this form of the crystal, though it may grow in another, or be amorphous.", "method": "Plane-wave PAW DFT. rev-vdW-DF2 made the structures and vibrations, from starts that learned potentials proposed, and r²SCAN+rVV10, optB88-vdW and RPBE are single points on those structures. optB88-vdW is close kin to rev-vdW-DF2, so their agreement shows little, and RPBE has no dispersion, so it binds large fragments too weakly. A star marks what is adsorbed. Each fragment is alone in its cell on a clean face, where a film that grows is crowded and rough. Energies are electronic, with no zero-point energy unless they say so. The slab is Al60Cu55, with its lowest 80 atoms held, in a cell of 1.23 nm² by 27.5 Å, with a dipole correction. Its k-mesh is 2×2 shifted for structures and 3×3 shifted for energies, which are extrapolated from a Gaussian smearing of 0.2 eV. Each energy had a search for lower electronic states. rev-vdW-DF2's also tested for a magnet, and the other methods have spin only where it found one. Free molecules and solids were relaxed in rev-vdW-DF2 too, in cells and meshes of their own, and each method has one cutoff for them and the slab. Atoms count as bonded within 1.22 times the sum of their covalent radii plus 0.1 Å, and hollows of different stacking aren't told apart. Wavenumbers are with the slab held still, so by the reduced mass the stretch of a bond to one of its atoms is too low, by up to about half where that atom is much the lighter.", "search": "The learned potential PET-MAD relaxed 112 starts, which were made by docking it at random sites. It then tried 64 changes to the lowest. Another learned potential relaxed 144 more starts. DFT relaxed 5 of the proposed structures.", "known_errors": ["Against 9 binding energies of H, O and small molecules on Ru, Rh and Ir, derived from measurements, the mean absolute error was 0.33 eV (29% of the mean size) in rev-vdW-DF2, 0.49 (43%) in r²SCAN+rVV10, 0.33 (29%) in optB88-vdW and 0.29 (25%) in RPBE. In rev-vdW-DF2, all of them were too strong. RPBE's error is mostly that of NH₃ and two alkanes, which it binds too weakly or not at all. In rev-vdW-DF2, 7 differences between them of over 0.2 eV (0.61 on average) were 25% off, and 100% had the right sign. So rev-vdW-DF2 missed our pass mark (0.2 eV and 25%, with differences under 50% off and 85% right in sign). Trends between faces are barely tested. No measured case had a halogen, a precursor or a large ligand, or was on Mo or a compound.", "A random 75 early fragments were searched again, about three times as hard and from another seed. In rev-vdW-DF2 that found a state over 0.1 eV lower (3% of a mean formation energy) in 6 of them, by at most 0.8 eV. The larger ones among them had had about 50 to 65 starts on PET-MAD, where later ones have 112."], "first_starts_that_became_something_else_on_PET-MAD": {"cyclo[CCH2N]*": 1}, "formation_energy_eV": {"reaction": "2 CH4(g) + NH3(g) → CH2NC* + 4.5 H2(g)", "rev-vdW-DF2": 3.17, "r²SCAN+rVV10": 3.63, "optB88-vdW": 3.0, "RPBE": 4.14, "range": "1.14 eV, 33% of their mean size (0.63 eV without RPBE)", "signs": "agree"}, "in_rev-vdW-DF2": {"bonded": "C to 2 Al and 1 Cu; N to 1 Al; C to 1 Al", "bonds_to_the_slab_Å": {"C1–Cu(s)": [1.93], "C1–Al(s)": [1.98, 2.39], "N2–Al(s)": [1.96], "C3–Al(s)": [2.06]}, "own_bonds_Å": {"C1–N2": 1.32, "N2–C3": 1.44, "C3–H4": 1.1, "C3–H5": 1.1}, "bader_charge_e": -2.0, "bader_charges_e": {"C1": -0.4, "N2": -1.39, "C3": -0.23, "H4": 0.01, "H5": 0.02}, "work_function_eV": {"clean": 4.09, "with_it": 4.14}, "d_band_centre_of_the_bonded_atoms_when_clean_eV": -3.45, "largest_move_of_a_slab_atom_Å": 0.43, "poses_and_their_eV_above_it_on_the_structures_mesh": [["C to 2 Al and 1 Cu; N to 1 Al; C to 1 Al", 0.0], ["C to 1 Al (×2)", 0.08], ["C to 1 Al and 1 Cu; N to 1 Al; C to 1 Al", 0.11], ["C to 1 Al (×2)", 0.2], ["C to 1 Al and 1 Cu; N to 1 Al; C to 1 Al", 0.21]], "structure_Å": "C1 0.00 0.00 1.05; N2 -0.41 1.16 1.52; C3 0.54 2.14 1.99; H4 0.04 2.95 2.55; H5 1.32 1.66 2.61; Cu(s) -1.04 -1.15 -0.10; Al(s) 1.60 -0.86 0.27; Al(s) -1.90 1.22 0.25; Al(s) 1.33 2.84 0.22"}, "run_times": ["a search for a fragment's poses with the learned potential PET-MAD (120 atoms): 497 s on 16 vCPUs (Intel Xeon).", "relaxations with a learned potential, and not DFT (120 atoms): 23 s on one shared H100.", "rev-vdW-DF2 relaxation of a slab, 6 runs (115 to 120 atoms): 109 to 219 s each on 16 vCPUs (AMD EPYC, Intel Xeon).", "rev-vdW-DF2 single point on a slab, with a search for lower electronic states, 4 runs (115 to 120 atoms): 61 to 696 s each on 16 vCPUs (AMD EPYC, Intel Xeon).", "r²SCAN+rVV10 single point on a slab, with a search for lower electronic states, 2 runs (115 to 120 atoms): 171 to 427 s each on 16 vCPUs (AMD EPYC, Intel Xeon).", "optB88-vdW single point on a slab, with a search for lower electronic states, 2 runs (115 to 120 atoms): 88 to 266 s each on 16 vCPUs (AMD EPYC, Intel Xeon).", "RPBE single point on a slab, with a search for lower electronic states, 2 runs (115 to 120 atoms): 43 to 79 s each on 16 vCPUs (AMD EPYC).", "rev-vdW-DF2 force constants of an adsorbate by finite differences in the DFT code (120 atoms): 707 s on 16 vCPUs (AMD EPYC)."]}